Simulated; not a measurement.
{"formula": "SrAlOsO5", "space_group": "C2/c", "property": "magnetic ground state among collinear orders", "method": {"name": "r²SCAN", "program": "dft", "known_error": "On insulators without a U in our tests, it told rightly whether a magnet has a net moment or is an antiferromagnet in 124 of 135, missed measured ordered moments by 0.4 μB on average, and gave an order to 9 of 22 that really have none. Its competing phases and elements may have used any of our builds. Put on one zero, their energies agreed within 0.13 meV per atom in nine of ten, but about one magnetic run in fifty ended in another state."}, "notes": ["The moments are spins alone, and a site's is that within a sphere whose radius is about 0.4 of its atom's shortest bond. That holds only a third to three quarters of a 4d or 5d ion's spin.", "A label such as O2 counts that element's sites, in the structure's order.", "The values with spin–orbit coupling rest on a further run, with no atom moved and the spins started along c. All the others leave it out.", "With spin–orbit coupling a gap in r²SCAN is usually too narrow, so it needn't be nearer the real one than the gap without.", "The magnetic orders were compared without spin–orbit coupling, which is strong on Os, and can change which is lowest."], "caution": "Some of these results are doubtful; see the notes after them.", "values": {"magnetic_order": "antiferromagnetic", "kind_of_order_is_decided_in_this_method": true, "net_moment_μB_per_formula_unit": 0.0, "site_moments_μB": {"Os": [1.16, -1.16], "O2": [0.08, -0.08], "O3": [0.08, -0.08]}, "with_spin_orbit": {"sizes_of_spin_moments_μB": {"Os": 1.12}}, "without_it_on_the_same_k_points": {"sizes_of_spin_moments_μB": {"Os": 1.16}}, "list_of_orders": [{"order": "the ground state's order (spins opposed in all of the Os–Os pairs at 3.64 Å and all at 5.67 Å)", "energy_meV_per_magnetic_atom": -248}, {"order": "spins opposed in all of the Os–Os pairs at 3.64 Å and half at 5.67 Å", "energy_meV_per_magnetic_atom": -236}, {"order": "spins opposed in all of the Os–Os pairs at 3.64 Å and none at 5.67 Å", "energy_meV_per_magnetic_atom": -230}, {"order": "spins opposed in half of the Os–Os pairs at 3.64 Å and half at 5.67 Å", "energy_meV_per_magnetic_atom": -128}, {"order": "parallel spins", "energy_meV_per_magnetic_atom": 0}]}, "structure": {"cell": {"a": 6.801, "b": 9.077, "c": 7.278, "beta": 114.54}, "sites": [["Sr", "4e", 0, 0.3332, 0.25], ["Al", "4e", 0, 0.6901, 0.25], ["Os", "4a", 0, 0, 0], ["O", "4e", 0, 0.0573, 0.25], ["O", "8f", 0.0963, 0.2021, 0.6028], ["O", "8f", 0.1982, 0.4327, 0.9105]], "relaxed_in": "r²SCAN", "starting_structure": "a calculated one from the Alexandria database"}, "ground_state": {"method": "r²SCAN", "program": "dft", "energy_above_hull_meV_per_atom": 14}, "notes_on_the_results": {"notes": ["By their coarse meshes of k-points, the list's energies can be several meV off.", "Spins are opposed in all of the Os–Os pairs at 3.64 Å. The spins form alternating (1 0 −1) layers, 3.0 Å apart. The pairs that O bridges at over 140° are Os–O–Os at 3.64 Å (148°), all opposed.", "This is the lowest state found from 18 collinear starts. The list's distances and energies, per Os, are from rougher runs with fewer k-points, on one structure close to the final one. With the two compared states relaxed and with the full k-points, this state lies 236 meV per Os below parallel spins. The list leaves out further states, from −20 up. In the list, the state at 0 is a metal.", "Parallel spins gain 5.7 meV per Os when they are relaxed from the opposed order's symmetrised structure, with the net moment held at 6 μB in the primitive cell, instead of the 4.6 that they had reached freely. That shifts atoms by up to 0.04 Å, and the gain includes any tilts or other moves that come with it. The comparison of the orders is with that state.", "Without a U, the gap in r²SCAN of a compound with moments on an open d shell can be several times too narrow."]}}